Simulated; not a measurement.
{"material": "NbPtSi on AlGaN₂(0001)", "family": "contacts to nitride semiconductors", "design": {"semiconductor": "AlGaN2", "face": "(0001)", "contact": "NbPtSi"}, "name": "NbPtSi on AlGaN₂(0001)", "semiconductor": "AlGaN2", "semiconductor_face": "(0001)", "contact": "NbPtSi", "contact_structure": "relaxed from COD 1522281", "contact_space_group": "Pnma", "spin": "none, so any magnetic order is left out", "terminating_element": null, "segregated_element": null, "method": "Periodic cells of alternating semiconductor and contact, each with two interfaces and its own orientation of the contact, which takes the strain. The learned potential PET-MAD chose each cell's endings and arrangement. Our DFT code then relaxed all but the semiconductor's middle in r²SCAN (PAW, 480 eV). A barrier joins r²SCAN's Fermi level to the bulk's HSE06 band edges through the electrostatic potential in that middle, with spin–orbit coupling in the valence edge. It is the named face's, and the interface energy is the mean of that face's and the opposite one's. The interface energy is against the bulk semiconductor and the strained contact, whose strain energy is the learned potential's, at the chemical potentials given, which are in the middle of any range that is left free, and against the pure element for any added atoms. That with no reservoir has each cell at the potentials that favour it least, of those that the two crystals allow with the difference between the two mixed elements held as given. A relaxation has settled once its forces are under 0.12 eV/Å and the next step promises under 0.03 eV, or once they are under 0.35 eV/Å and two steps have gained under 0.03 eV.", "check_against_measurements": {"summary": "This method failed its comparison with measurements on such contacts. Against published electron barriers of 13 contacts on GaN and AlN, it was 1.16 eV off (root mean square), though studies of n-type and p-type layers differ by more than that among themselves. Within one study, the difference between two contacts was 1.00 eV off, which is worse than the 0.42 eV of predicting none. AlGaN₂, BN, most compounds and interface energies are unchecked. That comparison came before the search was made to favour stoichiometric faces, and a rerun of most of its cases was still worse than predicting none. The calculated gaps of GaN and AlN are 3.15 and 5.61 eV, against a measured 3.43 (Liu et al., MRS Proceedings) and 6.02 (Physical Review B 82, 075208, 2010). So these values are this method's, and aren't known to be a real contact's.", "properties": {}}, "notes": ["with one cell, the barrier is that of the arrangement found, and another search could give a different one", "across this face the ordered alloy is a stack of pure planes, and each face is tried with only three of its four endings, so which parent compound's layer the contact meets, and a surplus of up to a plane, needn't be a preference", "on this polar face the barrier is rough, as the potential's slope in the semiconductor's middle is followed in a straight line to the face", "every interface is clean and at 0 K; the search lets the outer 3 to 4 Å of each crystal mix, which for a reactive metal can take up most or all of the contact, as that may be only 11 Å thick", "the search is short and can miss the lowest arrangement, and the barriers have no image lowering or band bending", "the k-mesh is shifted to leave out the zone's centre, so states at a band's very edge aren't sampled; a negative barrier means that the Fermi level lies in the band, and its size is rough", "VASP supplied the band edges' small steps from the k-mesh to the true extrema, and the spin–orbit shift", "the two mixed elements' chemical potentials differ as the energies of formation of AlN and GaN do, or as nearly as the contact allows", "in choosing the cells, any more or less N than a stoichiometric face has was priced at whichever end of the semiconductor's range of chemical potentials favours it least", "AlGaN₂ is an ordered crystal, which stands for the alloy with equal parts", "the search could add or remove outer atoms, so the element that meets the contact needn't be the one that usually ends this face"], "electron_barrier_eV": 1.5, "hole_barrier_eV": 2.69, "hse06_band_gap_eV": 4.18, "interface_energy_J_per_m2": 2.05, "interface_energy_with_no_reservoir_J_per_m2": 2.33, "values_are": "means over the cells", "cells_without_a_result": 0, "barrier_standard_error_eV": 0.27, "barrier_standard_error_is": "from the 0.27 eV by which such a contact's cells usually scatter", "chemical_potentials_against_the_elements_eV": {"Al": -2.6, "Ga": -0.65, "N": -0.65, "Nb": -0.86, "Pt": -0.86, "Si": -0.86}, "cells": [{"contact_face": "(001)", "contact_strains_percent": [-2.7, -4.9], "area_angstrom2": 68.5, "formula": "Al32Ga39N72Nb30Pt30Si31", "electron_barrier_eV": 1.5, "hole_barrier_eV": 2.69, "interface_energy_J_per_m2": 2.05, "rough_electron_barrier_at_the_opposite_face_eV": 1.2, "k_mesh": [4, 4, 1], "largest_force_eV_per_angstrom": 0.048, "relaxation_settled": true, "thickest_mixed_layer_angstrom": 0.0, "contact_atoms": 91, "contact_atoms_over_3.6_angstrom_from_the_semiconductors": 72, "structure_from_the_learned_potential": {"lattice_angstrom": [[6.291, 0.0, 0.0], [0.0, 10.896, 0.0], [0.446, -1.517, 43.07]], "species": ["Nb", "Nb", "Nb", "Si", "Si", "Si", "Pt", "Pt", "Pt", "Pt", "Pt", "Pt", "Si", "Nb", "Nb", "Nb", "Si", "Si", "Si", "N", "N", "N", "N", "N", "N", "N", "N", "Ga", "Ga", "Ga", "Ga", "Ga", "Ga", "Ga", "Ga", "N", "N", "N", "N", "N", "N", "N", "N", "Al", "Al", "Al", "Al", "Al", "Al", "Al", "Al", "N", "N", "N", "N", "N", "N", "N", "N", "Ga", "Ga", "Ga", "Ga", "Ga", "Ga", "Ga", "Ga", "N", "N", "N", "N", "N", "N", "N", "N", "Al", "Al", "Al", "Al", "Al", "Al", "Al", "Al", "N", "N", "N", "N", "N", "N", "N", "N", "Ga", "Ga", "Ga", "Ga", "Ga", "Ga", "Ga", "Ga", "N", "N", "N", "N", "N", "N", "N", "N", "Al", "Al", "Al", "Al", "Al", "Al", "Al", "Al", "N", "N", "N", "N", "N", "N", "N", "N", "Ga", "Ga", "Ga", "Ga", "Ga", "Ga", "Ga", "Ga", "N", "N", "Al", "N", "N", "N", "N", "N", "N", "Al", "Al", "Al", "Al", "Al", "Al", "Al", "N", "N", "N", "N", "N", "N", "N", "Ga", "Ga", "Ga", "Ga", "Ga", "Ga", "N", "Nb", "Ga", "Nb", "Pt", "Nb", "Si", "Si", "Si", "Pt", "Pt", "Pt", "Pt", "Pt", "Si", "Si", "Si", "Nb", "Nb", "Nb", "Nb", "Nb", "Nb", "Si", "Si", "Si", "Pt", "Pt", "Pt", "Pt", "Pt", "Pt", "Si", "Si", "Si", "Nb", "Nb", "Nb", "Nb", "Nb", "Nb", "Si", "Si", "Si", "Pt", "Pt", "Pt", "Pt", "Pt", "Pt", "Si", "Si", "Si", "Nb", "Nb", "Nb", "Nb", "Nb", "Nb", "Si", "Si", "Si", "Pt", "Pt", "Pt", "Pt", "Pt", "Pt", "Si", "Si", "Si", "Nb", "Nb", "Nb"], "cartesian_positions_angstrom": [[2.664, 3.626, -15.034], [2.674, 7.294, -15.024], [2.565, 0.005, -14.907], [0.825, 5.455, -14.906], [0.649, 1.67, -14.682], [0.656, 9.234, -14.669], [4.678, 5.457, -14.615], [4.572, 1.795, -14.117], [4.585, 9.122, -14.108], [0.231, 3.703, -13.446], [0.251, 7.199, -13.436], [0.138, 0.011, -12.785], [3.916, 0.023, -12.585], [2.746, 5.462, -12.625], [2.154, 8.783, -12.563], [2.117, 2.113, -12.567], [4.443, 7.586, -12.257], [4.415, 3.309, -12.248], [5.612, 5.448, -12.131], [3.286, 0.005, -10.815], [0.056, 0.013, -10.579], [1.619, 2.665, -10.547], [4.714, 8.11, -10.535], [1.62, 8.23, -10.536], [4.717, 2.791, -10.519], [6.166, 5.444, -10.432], [3.001, 5.449, -10.444], [4.809, 9.957, -9.931], [0.01, 1.818, -9.928], [1.614, 10.04, -9.905], [0.06, 7.303, -9.864], [1.481, 4.471, -9.85], [3.196, 1.803, -9.839], [3.098, 7.252, -9.793], [4.574, 4.573, -9.714], [4.733, 9.981, -7.97], [1.609, 10.016, -7.955], [6.282, 1.817, -7.948], [3.162, 1.793, -7.921], [0.015, 7.275, -7.911], [1.535, 4.523, -7.898], [3.146, 7.267, -7.866], [4.683, 4.539, -7.821], [0.012, 0.008, -7.348], [1.561, 2.71, -7.324], [4.728, 8.173, -7.316], [1.579, 8.192, -7.312], [3.172, 10.883, -7.316], [6.278, 5.456, -7.294], [4.728, 2.711, -7.293], [3.102, 5.448, -7.275], [0.004, -0.002, -5.462], [3.154, -0.003, -5.444], [1.574, 2.715, -5.444], [-0.007, 5.453, -5.423], [4.719, 2.717, -5.426], [3.127, 5.45, -5.41], [1.57, 8.184, -5.437], [4.72, 8.178, -5.439], [4.727, 9.989, -4.753], [1.575, 9.994, -4.754], [0.002, 1.809, -4.752], [4.71, 4.541, -4.749], [3.145, 1.812, -4.75], [1.561, 4.533, -4.745], [0.001, 7.27, -4.749], [3.143, 7.273, -4.75], [4.718, 9.988, -2.798], [1.573, 9.988, -2.798], [0.0, 1.816, -2.798], [4.718, 4.54, -2.798], [3.145, 1.816, -2.798], [1.573, 4.54, -2.798], [0.0, 7.264, -2.798], [3.145, 7.264, -2.798], [0.0, 0.0, -2.226], [3.145, 0.0, -2.226], [1.573, 2.724, -2.226], [0.0, 5.448, -2.226], [4.718, 2.724, -2.226], [3.145, 5.448, -2.226], [1.573, 8.172, -2.226], [4.718, 8.172, -2.226], [0.0, 0.0, -0.334], [3.145, 0.0, -0.334], [1.573, 2.724, -0.334], [0.0, 5.448, -0.334], [4.718, 2.724, -0.334], [3.145, 5.448, -0.334], [1.573, 8.172, -0.334], [4.718, 8.172, -0.334], [4.718, 9.988, 0.334], [1.573, 9.988, 0.334], [0.0, 1.816, 0.334], [4.718, 4.54, 0.334], [3.145, 1.816, 0.334], [1.573, 4.54, 0.334], [0.0, 7.264, 0.334], [3.145, 7.264, 0.334], [4.718, 9.988, 2.3], [1.573, 9.988, 2.3], [0.0, 1.816, 2.3], [4.718, 4.54, 2.3], [3.145, 1.816, 2.3], [1.573, 4.54, 2.3], [0.0, 7.264, 2.3], [3.145, 7.264, 2.3], [0.0, 0.0, 2.872], [3.145, 0.0, 2.872], [1.573, 2.724, 2.872], [0.0, 5.448, 2.872], [4.718, 2.724, 2.872], [3.145, 5.448, 2.872], [1.573, 8.172, 2.872], [4.718, 8.172, 2.872], [0.002, 0.012, 4.765], [3.145, 0.012, 4.763], [1.571, 2.74, 4.777], [0.004, 5.435, 4.789], [4.719, 2.735, 4.781], [3.141, 5.44, 4.783], [1.573, 8.16, 4.768], [4.713, 8.161, 4.767], [4.72, 9.984, 5.379], [1.573, 9.981, 5.382], [0.005, 1.83, 5.419], [4.713, 4.55, 5.452], [3.14, 1.833, 5.408], [1.578, 4.544, 5.47], [-0.004, 7.254, 5.422], [3.143, 7.251, 5.433], [4.723, 9.992, 7.334], [1.582, 9.982, 7.34], [3.157, 5.459, 8.06], [6.281, 7.253, 7.391], [3.139, 1.833, 7.389], [3.143, 7.247, 7.417], [0.01, 1.832, 7.407], [4.709, 4.544, 7.451], [1.585, 4.531, 7.496], [3.153, -0.002, 7.827], [0.008, 10.887, 7.88], [1.56, 8.17, 7.918], [4.715, 8.188, 7.918], [4.719, 2.724, 7.935], [1.576, 2.706, 8.016], [6.282, 5.454, 8.006], [0.028, 10.865, 9.74], [3.165, 0.071, 9.734], [1.532, 8.186, 9.8], [4.698, 8.235, 9.804], [4.686, 2.664, 9.864], [6.276, 5.446, 9.905], [1.602, 2.646, 10.041], [1.547, 9.977, 10.494], [3.132, 7.404, 10.569], [4.807, 10.007, 10.574], [6.22, 7.288, 10.576], [1.539, 4.557, 10.615], [6.257, 1.661, 10.657], [3.176, 5.476, 10.059], [3.269, 1.672, 10.752], [4.793, 4.534, 10.759], [2.966, 5.729, 12.769], [4.935, 0.611, 12.739], [3.015, 9.396, 12.846], [1.126, 0.292, 12.864], [1.149, 7.559, 12.873], [1.12, 3.995, 13.018], [5.07, 7.581, 13.11], [5.005, 3.894, 13.189], [0.668, 2.095, 14.357], [0.712, 9.375, 14.446], [0.728, 5.848, 14.522], [4.566, 2.101, 14.732], [4.646, 5.771, 14.795], [4.688, 9.43, 14.805], [2.789, 0.282, 15.049], [2.81, 7.595, 15.16], [2.735, 3.971, 15.166], [5.829, 0.331, 16.446], [5.848, 3.926, 16.39], [5.848, 7.6, 16.5], [1.442, 9.408, 16.74], [1.433, 2.122, 16.673], [1.434, 5.756, 16.804], [3.838, 9.408, 17.175], [3.821, 2.122, 17.137], [3.852, 5.762, 17.186], [1.917, 0.332, 18.259], [1.92, 3.916, 18.272], [1.933, 7.592, 18.29], [4.315, 0.324, 18.7], [4.334, 3.932, 18.674], [4.325, 7.586, 18.722], [6.19, 9.407, 18.966], [6.181, 2.123, 18.948], [6.191, 5.764, 19.0], [3.034, 9.408, 20.33], [3.045, 2.122, 20.316], [3.039, 5.757, 20.308], [1.176, 0.305, 20.58], [1.186, 3.938, 20.6], [1.18, 7.591, 20.596], [5.073, 0.304, 21.014], [5.072, 3.935, 21.006], [5.067, 7.59, 21.027], [0.682, 9.396, 22.157], [0.694, 2.112, 22.124], [0.692, 5.769, 22.121], [4.576, 9.396, 22.573], [4.576, 2.115, 22.542], [4.572, 5.766, 22.531], [2.704, 0.29, 22.822], [2.72, 3.942, 22.837], [2.702, 7.6, 22.827], [5.86, 0.283, 24.201], [5.855, 3.943, 24.096], [5.863, 7.6, 24.197], [1.444, 9.386, 24.501], [1.426, 2.082, 24.445], [1.427, 5.8, 24.444], [3.842, 9.386, 24.908], [3.837, 2.063, 24.854], [3.84, 5.817, 24.847], [1.933, 0.293, 26.053], [1.93, 3.942, 25.888], [1.935, 7.583, 26.059], [4.317, 0.278, 26.518], [4.338, 3.941, 26.252], [4.319, 7.597, 26.52], [6.174, 9.386, 26.762], [6.176, 2.04, 26.673], [6.177, 5.844, 26.674]]}, "structure_relaxed_in_r2scan": {"lattice_angstrom": [[6.291, 0.0, 0.0], [0.0, 10.896, 0.0], [0.47, -1.462, 43.087]], "species": ["Nb", "Nb", "Nb", "Si", "Si", "Si", "Pt", "Pt", "Pt", "Pt", "Pt", "Pt", "Si", "Nb", "Nb", "Nb", "Si", "Si", "Si", "N", "N", "N", "N", "N", "N", "N", "N", "Ga", "Ga", "Ga", "Ga", "Ga", "Ga", "Ga", "Ga", "N", "N", "N", "N", "N", "N", "N", "N", "Al", "Al", "Al", "Al", "Al", "Al", "Al", "Al", "N", "N", "N", "N", "N", "N", "N", "N", "Ga", "Ga", "Ga", "Ga", "Ga", "Ga", "Ga", "Ga", "N", "N", "N", "N", "N", "N", "N", "N", "Al", "Al", "Al", "Al", "Al", "Al", "Al", "Al", "N", "N", "N", "N", "N", "N", "N", "N", "Ga", "Ga", "Ga", "Ga", "Ga", "Ga", "Ga", "Ga", "N", "N", "N", "N", "N", "N", "N", "N", "Al", "Al", "Al", "Al", "Al", "Al", "Al", "Al", "N", "N", "N", "N", "N", "N", "N", "N", "Ga", "Ga", "Ga", "Ga", "Ga", "Ga", "Ga", "Ga", "N", "N", "Al", "N", "N", "N", "N", "N", "N", "Al", "Al", "Al", "Al", "Al", "Al", "Al", "N", "N", "N", "N", "N", "N", "N", "Ga", "Ga", "Ga", "Ga", "Ga", "Ga", "N", "Nb", "Ga", "Nb", "Pt", "Nb", "Si", "Si", "Si", "Pt", "Pt", "Pt", "Pt", "Pt", "Si", "Si", "Si", "Nb", "Nb", "Nb", "Nb", "Nb", "Nb", "Si", "Si", "Si", "Pt", "Pt", "Pt", "Pt", "Pt", "Pt", "Si", "Si", "Si", "Nb", "Nb", "Nb", "Nb", "Nb", "Nb", "Si", "Si", "Si", "Pt", "Pt", "Pt", "Pt", "Pt", "Pt", "Si", "Si", "Si", "Nb", "Nb", "Nb", "Nb", "Nb", "Nb", "Si", "Si", "Si", "Pt", "Pt", "Pt", "Pt", "Pt", "Pt", "Si", "Si", "Si", "Nb", "Nb", "Nb"], "cartesian_positions_angstrom": [[2.635, 3.617, -15.047], [2.637, 7.3, -15.051], [2.5, 0.008, -14.912], [0.831, 5.456, -14.908], [0.618, 1.696, -14.71], [0.621, 9.218, -14.693], [4.66, 5.458, -14.612], [4.542, 1.767, -14.167], [4.542, 9.152, -14.16], [0.187, 3.72, -13.442], [0.2, 7.189, -13.44], [0.119, 0.003, -12.742], [3.878, 0.024, -12.607], [2.814, 5.462, -12.64], [2.126, 8.741, -12.596], [2.095, 2.153, -12.599], [4.439, 7.632, -12.236], [4.413, 3.272, -12.231], [5.58, 5.453, -12.109], [3.317, 0.006, -10.779], [0.075, 0.012, -10.554], [1.622, 2.666, -10.533], [4.716, 8.116, -10.489], [1.625, 8.229, -10.517], [4.723, 2.798, -10.479], [6.132, 5.448, -10.399], [2.975, 5.45, -10.409], [4.824, 9.961, -9.927], [0.015, 1.822, -9.937], [1.647, 10.046, -9.933], [0.063, 7.304, -9.866], [1.456, 4.476, -9.861], [3.199, 1.802, -9.855], [3.099, 7.25, -9.789], [4.546, 4.578, -9.704], [4.74, 9.984, -7.947], [1.616, 10.012, -7.943], [6.285, 1.818, -7.93], [3.16, 1.795, -7.909], [0.018, 7.274, -7.891], [1.527, 4.522, -7.876], [3.147, 7.265, -7.841], [4.673, 4.539, -7.796], [0.022, 0.009, -7.358], [1.562, 2.71, -7.33], [4.731, 8.173, -7.321], [1.581, 8.194, -7.319], [3.176, 10.886, -7.323], [6.272, 5.456, -7.298], [4.727, 2.71, -7.302], [3.093, 5.448, -7.277], [0.009, -0.002, -5.452], [3.158, -0.003, -5.432], [1.576, 2.715, -5.432], [-0.009, 5.455, -5.409], [4.721, 2.716, -5.414], [3.125, 5.451, -5.395], [1.572, 8.186, -5.425], [4.722, 8.178, -5.426], [4.731, 9.99, -4.761], [1.578, 9.995, -4.761], [0.005, 1.809, -4.761], [4.708, 4.541, -4.758], [3.147, 1.812, -4.757], [1.558, 4.533, -4.753], [0.002, 7.271, -4.756], [3.144, 7.274, -4.759], [4.718, 9.988, -2.798], [1.573, 9.988, -2.798], [0.0, 1.816, -2.798], [4.718, 4.54, -2.798], [3.145, 1.816, -2.798], [1.573, 4.54, -2.798], [0.0, 7.264, -2.798], [3.145, 7.264, -2.798], [0.0, 0.0, -2.226], [3.145, 0.0, -2.226], [1.573, 2.724, -2.226], [0.0, 5.448, -2.226], [4.718, 2.724, -2.226], [3.145, 5.448, -2.226], [1.573, 8.172, -2.226], [4.718, 8.172, -2.226], [0.0, 0.0, -0.334], [3.145, 0.0, -0.334], [1.573, 2.724, -0.334], [0.0, 5.448, -0.334], [4.718, 2.724, -0.334], [3.145, 5.448, -0.334], [1.573, 8.172, -0.334], [4.718, 8.172, -0.334], [4.718, 9.988, 0.334], [1.573, 9.988, 0.334], [0.0, 1.816, 0.334], [4.718, 4.54, 0.334], [3.145, 1.816, 0.334], [1.573, 4.54, 0.334], [0.0, 7.264, 0.334], [3.145, 7.264, 0.334], [4.718, 9.988, 2.3], [1.573, 9.988, 2.3], [0.0, 1.816, 2.3], [4.718, 4.54, 2.3], [3.145, 1.816, 2.3], [1.573, 4.54, 2.3], [0.0, 7.264, 2.3], [3.145, 7.264, 2.3], [0.0, 0.0, 2.872], [3.145, 0.0, 2.872], [1.573, 2.724, 2.872], [0.0, 5.448, 2.872], [4.718, 2.724, 2.872], [3.145, 5.448, 2.872], [1.573, 8.172, 2.872], [4.718, 8.172, 2.872], [-0.0, 0.007, 4.756], [3.142, 0.005, 4.755], [1.565, 2.73, 4.771], [0.0, 5.424, 4.777], [4.72, 2.726, 4.774], [3.14, 5.43, 4.775], [1.569, 8.156, 4.757], [4.708, 8.158, 4.755], [4.719, 9.98, 5.39], [1.569, 9.977, 5.392], [0.001, 1.819, 5.441], [4.711, 4.538, 5.464], [3.138, 1.827, 5.417], [1.575, 4.533, 5.48], [-0.009, 7.244, 5.415], [3.139, 7.242, 5.435], [4.715, 9.978, 7.332], [1.573, 9.97, 7.336], [3.15, 5.45, 8.082], [6.268, 7.233, 7.355], [3.134, 1.82, 7.374], [3.132, 7.234, 7.393], [0.001, 1.808, 7.417], [4.704, 4.526, 7.446], [1.58, 4.521, 7.477], [3.144, -0.012, 7.844], [-0.001, 10.861, 7.929], [1.541, 8.149, 7.917], [4.708, 8.167, 7.925], [4.709, 2.703, 7.975], [1.571, 2.694, 8.039], [6.279, 5.444, 8.02], [0.016, 10.817, 9.784], [3.15, 0.077, 9.726], [1.484, 8.14, 9.767], [4.696, 8.197, 9.783], [4.675, 2.655, 9.889], [6.274, 5.439, 9.905], [1.592, 2.645, 10.005], [1.542, 9.907, 10.554], [3.099, 7.439, 10.584], [4.781, 9.943, 10.649], [6.193, 7.268, 10.625], [1.543, 4.551, 10.633], [6.279, 1.644, 10.691], [3.174, 5.469, 10.042], [3.242, 1.615, 10.77], [4.784, 4.502, 10.734], [3.054, 5.783, 12.764], [5.05, 0.659, 12.762], [3.1, 9.489, 12.829], [1.264, 0.451, 12.824], [1.256, 7.637, 12.878], [1.117, 4.062, 12.996], [5.192, 7.626, 13.185], [5.019, 3.924, 13.14], [0.744, 2.179, 14.371], [0.743, 9.505, 14.409], [0.793, 5.893, 14.516], [4.636, 2.151, 14.744], [4.706, 5.793, 14.821], [4.73, 9.544, 14.845], [2.832, 0.391, 15.07], [2.863, 7.652, 15.112], [2.802, 3.996, 15.111], [5.894, 0.405, 16.486], [5.886, 4.0, 16.45], [5.924, 7.652, 16.448], [1.515, 9.471, 16.689], [1.505, 2.196, 16.686], [1.513, 5.819, 16.756], [3.881, 9.466, 17.19], [3.872, 2.201, 17.203], [3.886, 5.83, 17.196], [2.005, 0.389, 18.267], [2.013, 3.997, 18.265], [2.011, 7.65, 18.265], [4.367, 0.382, 18.717], [4.377, 4.009, 18.718], [4.381, 7.646, 18.702], [6.274, 9.466, 18.916], [6.272, 2.194, 18.942], [6.271, 5.816, 18.946], [3.048, 9.457, 20.382], [3.048, 2.19, 20.385], [3.049, 5.83, 20.378], [1.188, 0.362, 20.573], [1.191, 4.004, 20.585], [1.186, 7.647, 20.569], [5.112, 0.37, 20.975], [5.11, 4.006, 20.991], [5.112, 7.65, 20.967], [0.726, 9.447, 22.184], [0.722, 2.171, 22.164], [0.724, 5.833, 22.165], [4.651, 9.451, 22.592], [4.641, 2.173, 22.582], [4.642, 5.836, 22.575], [2.788, 0.354, 22.771], [2.784, 4.0, 22.782], [2.788, 7.643, 22.769], [5.848, 0.347, 24.234], [5.864, 4.001, 24.146], [5.847, 7.653, 24.234], [1.461, 9.445, 24.468], [1.448, 2.149, 24.439], [1.447, 5.849, 24.442], [3.817, 9.446, 24.91], [3.826, 2.142, 24.89], [3.825, 5.853, 24.885], [1.945, 0.354, 26.016], [1.961, 3.998, 25.884], [1.944, 7.64, 26.019], [4.309, 0.332, 26.528], [4.345, 3.998, 26.291], [4.309, 7.661, 26.529], [6.187, 9.441, 26.739], [6.201, 2.119, 26.686], [6.202, 5.876, 26.691]]}}], "notes_on_the_results": {"notes": ["the search could add or remove atoms at the chemical potentials given, as if from a reservoir, and the interface energy includes what that gained; had the two crystals been their only source, with pure elements left over or the alloy's proportions shifted, the same cells would give 2.33 J/m², or less if those elements reacted in turn"]}, "run_times": ["structure search with the learned potential PET-MAD (234 atoms): 1,025 s on 16 vCPUs (AMD EPYC).", "r²SCAN relaxation in our DFT code (234 atoms): 1,238 s on 16 vCPUs (Intel Xeon).", "r²SCAN single point in our DFT code (234 atoms): 872 s on 60 vCPUs (AMD EPYC)."]}